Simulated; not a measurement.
{"formula": "CsPb(CO3)F", "space_group": "P-6m2", "property": "electric field gradients and quadrupole couplings", "method": {"name": "r²SCAN", "program": "dft", "known_error": "In our tests on 74 crystals, 83 quadrupole couplings of various elements lay typically 10% from the measured ones, and within 25% four times in five, though small ones can be far off."}, "notes": ["The gradients are for atoms at rest. Vzz is the tensor's principal value of largest size. A coupling is the size of eQVzz/h, for the isotope's tabulated quadrupole moment Q (Stone, IAEA, INDC(NDS)-0833, 2021).", "Spin–orbit coupling is left out, which can move the gradients at and beside Pb. In our tests it moved some heavy elements' by next to nothing, and Bi's in Bi₂Se₃ by over half.", "We haven't compared a gradient at Pb with measurement, so the known error doesn't cover it.", "The remaining notes are on the crystal's structure and ground state.", "The gap in r²SCAN is typically 20 to 30% too narrow, by our tests.", "With spin–orbit coupling a gap in r²SCAN is usually too narrow, so it needn't be nearer the real one than the gap without."], "structure": {"cell": {"a": 5.414, "c": 4.985}, "sites": [["Cs", "1a", 0, 0, 0], ["Pb", "1d", "1/3", "2/3", 0.5], ["C", "1f", "2/3", "1/3", 0.5], ["O", "3k", 0.8041, 0.1959, 0.5], ["F", "1c", "1/3", "2/3", 0]], "relaxed_in": "r²SCAN", "starting_structure": "a measured one from the Crystallography Open Database"}, "values": {"sites": {"Cs": {"Vzz_1e21_V_per_m2": -7.9, "asymmetry": 0.0, "isotope": "133Cs", "quadrupole_coupling_size_MHz": 0.655, "highest_NQR_line_MHz": 0.14}, "Pb": {"Vzz_1e21_V_per_m2": 5.31, "asymmetry": 0.0}, "C": {"Vzz_1e21_V_per_m2": 3.07, "asymmetry": 0.0}, "O": {"Vzz_1e21_V_per_m2": 10.8, "asymmetry": 0.66, "Vzz_axis": "at right angles to c (towards a neighbouring C)", "isotope": "17O", "quadrupole_coupling_size_MHz": 6.71, "highest_NQR_line_MHz": 1.88}, "F": {"Vzz_1e21_V_per_m2": 5.54, "asymmetry": 0.0}}}, "ground_state": {"method": "r²SCAN", "program": "dft", "energy_above_hull_meV_per_atom": 0, "magnetic_order": "none"}, "notes_on_the_results": {"notes": ["By Löwdin's projections, O's p orbital along the axis of Vzz holds 1.42 electrons, and the two across it 1.70 each on average. These counts move charge from anions to cations, so they compare only between sites with like neighbours, and to about 0.03 electron. In our tests such counts followed large changes of a gradient, but not always those of about 10%."]}, "run_times": {"this_property": ["r²SCAN single point with electric field gradients (7 atoms, 392 k-points): 9 s on 4 vCPUs (AMD EPYC).", "r²SCAN single point (7 atoms, 392 k-points): 11 s on 4 vCPUs (AMD EPYC).", "Together these used 80 vCPU-seconds."]}}